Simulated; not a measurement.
{"formula": "K3La2CeTe6", "space_group": "C2/m", "property": "effective masses", "method": {"name": "r²SCAN+rVV10 without spin–orbit coupling or phonons, as the bare bands' conductivity masses, averaged over each edge's carriers at 300 K", "program": "The DFT code and BoltzTraP2 26.3.1"}, "notes": ["A carrier's mass is the harmonic mean over directions.", "The distance to the next band is the least at one k-point, among the states within 0.1 eV of the edge.", "A density-of-states mass is that of one band with both spins which would hold as many carriers.", "Spin–orbit coupling on its heavy atoms can change the masses markedly.", "The moments are held in their order, which a real crystal may have lost at 300 K. Another order, even of nearly the same energy, can halve or double a heavy mass.", "Values are capped at 50 mₑ. A heavier mass is only rough, and the interpolation's noise can make it far too light.", "Coordinates of k are in the reciprocal axes of the conventional cell.", "The remaining notes are on the crystal's structure and ground state.", "r²SCAN leaves the 4f electron of trivalent Ce at the Fermi level, which can make an insulator a metal. A partly filled 4f shell has several states in r²SCAN, and a calculation can end in one that is up to 0.1 eV per atom above the lowest.", "r²SCAN+rVV10 can choose the wrong magnetic order, or give one to a crystal that really has none."], "caution": "Some of these results are doubtful; see the notes after them.", "structure": {"cell": {"a": 8.092, "b": 14.016, "c": 8.512, "beta": 108.48}, "sites": [["K", "2a", 0, 0, 0], ["K", "4g", 0, 0.3328, 0], ["La", "4h", 0, 0.1666, 0.5], ["Ce", "2d", 0, 0.5, 0.5], ["Te", "4i", 0.2423, 0, 0.72], ["Te", "8j", 0.2388, 0.3345, 0.7199]], "relaxed_in": "r²SCAN+rVV10", "starting_structure": "a calculated one from the Alexandria database"}, "values": {"electron_mass_mₑ": 18, "electron_masses_by_direction_mₑ": {"along a": 12, "along b": 13, "normal to the ab plane": "over 50"}, "electron_density_of_states_mass_mₑ": 13, "effective_density_of_conduction_states_at_300_K_per_cm3": 1.1e+21, "conduction_bottom_at": "zone-boundary point k = (0, 1, 0.5)", "distance_to_the_next_conduction_band_of_its_spin_eV": 0.0, "distance_to_the_conduction_bottom_of_the_other_spin_eV": 0.11, "hole_mass_mₑ": "over 50", "hole_masses_by_direction_mₑ": {"at 12° from [10−1]": "over 50", "along b": "over 50", "at 9° from [101]": "over 50"}, "hole_density_of_states_mass_mₑ": 19, "effective_density_of_valence_states_at_300_K_per_cm3": 2e+21, "valence_top_at": "zone-boundary point k = (0, 1, 0)", "distance_to_the_next_valence_band_of_its_spin_eV": 0.82, "distance_to_the_valence_top_of_the_other_spin_eV": 0.79}, "ground_state": {"method": "r²SCAN+rVV10", "program": "dft", "energy_above_hull_meV_per_atom": 0, "magnetic_order": "ferromagnetic", "kind_of_order_is_decided_in_this_method": false}, "notes_on_the_results": {"notes": ["Electrons, whose edge lies at the zone-boundary point k = (0, 1, 0.5): 12.4 mₑ along a, 12.9 along b and 92 normal to the ab plane, with a harmonic mean of 17.7. Their density-of-states mass, that of one band with both spins which would hold as many carriers as all their valleys do, is 12.5 mₑ. At the edge's own wavevector, the next band of its spin lies 0.06 eV higher. Among the states within 0.1 eV of the edge, that vertical distance falls to zero. The other spin's edge lies about 0.11 eV higher.", "The valence band comes within 0.02 eV of its top at the zone-boundary point k = (0, 1, 0.5) too.", "Holes, whose edge lies at the zone-boundary point k = (0, 1, 0): 3700 mₑ at 12° from [10−1], 4400 along b and 7100 at 9° from [101], with a harmonic mean of 4700. Their band comes within 0.02 eV of that edge at the zone-boundary point k = (0, 1, 0.5), where the gap counts as direct. Their density-of-states mass, that of one band with both spins which would hold as many carriers as all their valleys do, is 18.6 mₑ. At the edge's own wavevector, the next band of its spin lies 1.14 eV lower. Among the states within 0.1 eV of the edge, that vertical distance falls to about 0.82 eV. The other spin's edge lies about 0.79 eV lower.", "HSE06 puts the conduction bottom at zone-boundary point k = (0, 1, 0), so the electrons' masses may differ from these.", "HSE06 puts the valence top at Γ, so the holes' masses may differ from these.", "The gap of these bands, 1.05 eV, is well under HSE06's, 2.19, so their edges may be other states than the real ones, or have other shapes.", "The conduction band may be cerium's 4f, which r²SCAN misplaces.", "The remaining notes are on the crystal's structure and ground state.", "The magnetic order is undecided, since the lowest states are too close to rank with confidence. The spins lie 8.1 Å or more apart and hardly couple, so they would be paramagnetic at all but the lowest temperatures.", "Beside the open 4f shell of trivalent Ce, the gap in r²SCAN+rVV10 usually opens at the 4f levels, and one of this size was typically a third of HSE06's in our tests."], "on_the_method": {"known_error": "We have no test on magnets or on bands as narrow as its electrons' and holes', whose masses depend strongly on the functional, and whose real carriers often hop as small polarons."}}, "run_times": {"this_property": ["r²SCAN+rVV10 single point with band energies, 6 runs (12 atoms, 100 k-points, spin-polarised): from 96 s (bands at 39 k-points) to 3.4 min (bands at 320 k-points) on 16 vCPUs (Intel Xeon), summing to 15 min.", "BoltzTraP2, band interpolation and Boltzmann transport (12 atoms, 8 bands, 491 irreducible k-points): 26 s on 4 vCPUs (Intel Xeon).", "Together these used 3.9 vCPU-hours."]}}